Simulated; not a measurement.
{"formula": "Ag3MnO4", "space_group": "C2/c", "property": "Bader charges", "method": {"name": "r²SCAN+U (U = 1.7 eV on Mn), with Bader's analysis of the density", "program": "our DFT code", "known_error": "In our tests on over 100 crystals, our DFT code's and VASP's mean charges of an element differed by 0.01 e in the median, and by about 0.3 e at most, in perchlorates, where our DFT code's match a calculation with all the electrons."}, "notes": ["A Bader charge is not an oxidation state: in a salt it's usually smaller, and in an alloy it also counts how the atoms share the space.", "Our own script averages the atoms' charges, and gives any maximum of the density on a bond between two like atoms of a non-metal or metalloid to those atoms.", "The remaining notes are on the crystal's structure and ground state.", "In our tests on oxides, the gap in r²SCAN with a U missed measured ones by 0.5 eV on average, and was about as often too wide as too narrow.", "r²SCAN+U can choose the wrong magnetic order, or give one to a crystal that really has none."], "caution": "The crystal's structure or ground state is in some doubt; see the notes after the results.", "structure": {"cell": {"a": 10.216, "b": 4.908, "c": 10.24, "beta": 117.31}, "sites": [["Ag", "4a", 0, 0, 0], ["Ag", "8f", 0.2339, 0.451, 0.0924], ["Mn", "4e", 0, 0.5231, 0.25], ["O", "8f", 0.0889, 0.3128, 0.399], ["O", "8f", 0.1236, 0.2866, 0.72]], "relaxed_in": "r²SCAN+U (U = 1.7 eV on Mn)", "starting_structure": "a guess, made by putting other elements into another crystal's structure, and relaxing or resizing it with learned potentials"}, "values": {"mean_charges_e": {"Ag": 0.67, "Mn": 1.94, "O": -0.99}, "mean_basin_volumes_Å3": {"Ag": 18.2, "Mn": 7.7, "O": 13.0}}, "ground_state": {"method": "r²SCAN+U", "program": "our DFT code", "energy_above_hull_meV_per_atom": 128, "magnetic_order": "ferromagnetic", "kind_of_order_is_decided_in_this_method": false}, "notes_on_the_results": {"notes": ["The remaining notes are on the crystal's structure and ground state.", "The magnetic order is undecided, since the lowest states are too close to rank with confidence.", "The gap depends on the order: in r²SCAN+U and on the same k-points, another state, with opposed spins and no net moment, has a gap that is 0.36 eV wider."]}, "run_times": {"this_property": ["Our DFT code, r²SCAN+U single point with Bader charges (16 atoms, 192 k-points, spin-polarised): 37 s on 16 vCPUs (AMD EPYC)."]}}